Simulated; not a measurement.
{"formula": "SrAg2S2", "space_group": "P-3m1", "property": "Seebeck coefficient against doping and temperature", "of": {"carriers": "holes"}, "method": {"name": "Boltzmann equation at a constant relaxation time, on HSE06's bands with spin–orbit coupling, as our own script fitted them to its levels and r²SCAN's", "program": "The DFT code and BoltzTraP2 26.3.1", "known_error": "In our only tests with gaps over 1 eV in r²SCAN, on three oxides and TiCoSb, whose gaps reach 2.2 eV, it fell short of all 14 measured coefficients, typically by a third."}, "notes": ["BoltzTraP2 interpolated the bands from 171 k-points that symmetry leaves distinct, and misses further points near the edges by about 2 meV.", "Each mass is that of one parabolic band with as many holes and the same conductivity or Seebeck coefficient.", "The values without an axis are for grains of all orientations side by side.", "While one sign of carrier conducts, the coefficient depends on how the relaxation time changes with energy, and not on its length. The second set of values has scattering in proportion to the density of states, which in doped crystals missed measurements by more, nearly always falling short, and sometimes had the wrong sign.", "Doping only moves the Fermi level in the static crystal's bands, which is crude at 10²¹ per cm³. Phonon drag and polarons are left out, and whether the crystal can be so doped or so heated isn't calculated.", "The remaining notes are on the crystal's structure and ground state.", "r²SCAN puts Cu's and Ag's filled d levels too high, so such a compound's gap is typically 0.6 to 1.1 eV too narrow, and can close."], "caution": "Some of these results are doubtful; see the notes after them.", "values": {"net_doping_per_cm3": [1e+18, 1e+19, 1e+20, 1e+21], "seebeck_coefficient_microvolt_per_K": {"300 K": [591, 396, 221, 83], "600 K": [711, 513, 319, 142], "900 K": [766, 568, 371, 183]}, "seebeck_coefficient_with_scattering_by_density_of_states_microvolt_per_K": {"300 K": [466, 274, 122, 62], "600 K": [621, 424, 240, 101], "900 K": [694, 496, 303, 131]}, "seebeck_coefficient_by_axis_microvolt_per_K": {"a": {"300 K": [576, 381, 208, 88], "600 K": [709, 511, 319, 147], "900 K": [769, 571, 374, 188]}, "c": {"300 K": [623, 427, 245, 76], "600 K": [715, 517, 320, 133], "900 K": [761, 563, 365, 174]}}, "conductivity_over_relaxation_time_1e18_per_ohm_m_s": {"300 K": [0.026, 0.26, 2.4, 24], "600 K": [0.024, 0.24, 2.4, 24], "900 K": [0.023, 0.23, 2.3, 23]}, "conductivity_over_relaxation_time_by_axis_1e18_per_ohm_m_s": {"a": {"300 K": [0.027, 0.27, 2.4, 22], "600 K": [0.023, 0.23, 2.2, 22], "900 K": [0.022, 0.22, 2.2, 22]}, "c": {"300 K": [0.025, 0.25, 2.6, 28], "600 K": [0.026, 0.26, 2.6, 26], "900 K": [0.025, 0.25, 2.5, 24]}}, "fermi_level_below_the_valence_band_top_eV": {"300 K": [-0.1, -0.04, 0.03, 0.15], "600 K": [-0.27, -0.15, -0.03, 0.14], "900 K": [-0.47, -0.29, -0.11, 0.11]}, "conductivity_mass_in_electron_masses": {"300 K": [1.1, 1.1, 1.2, 1.2], "600 K": [1.2, 1.2, 1.2, 1.2], "900 K": [1.2, 1.2, 1.2, 1.2]}, "seebeck_mass_in_electron_masses": {"300 K": [2.1, 2.2, 2.5, 2.9], "600 K": [2.7, 2.7, 2.8, 2.8], "900 K": [2.8, 2.8, 2.8, 2.8]}, "highest_power_factor_over_relaxation_time_1e10_W_per_m_K2_s": {"300 K": 18, "600 K": 47, "900 K": 77}, "doping_at_that_power_factor_per_cm3": {"300 K": 6e+20, "600 K": 1e+21, "900 K": 1e+21}, "seebeck_coefficient_at_that_power_factor_microvolt_per_K": {"300 K": 117, "600 K": 142, "900 K": 183}, "gap_of_these_bands_eV": 1.84}, "structure": {"cell": {"a": 4.282, "c": 7.02}, "sites": [["Ag", "2d", "1/3", "2/3", 0.379], ["Sr", "1a", 0, 0, 0], ["S", "2d", "1/3", "2/3", 0.7603]], "relaxed_in": "r²SCAN", "starting_structure": "a calculated one from the Alexandria database"}, "ground_state": {"method": "r²SCAN", "program": "dft", "energy_above_hull_meV_per_atom": 2, "magnetic_order": "none"}, "notes_on_the_results": {"notes": ["The bands are r²SCAN's, corrected by a fit to HSE06's own levels at 48 k-points. Near the edges the fit misses a point that is left out of it by about 6 meV, on average.", "The bands have a gap of 1.84 eV, against a gap of 1.25 eV in r²SCAN with spin–orbit coupling.", "Within 0.3 eV of their top, the valence bands have maxima at Γ (one valley, shared by 2 bands) and at Γ (one valley, 0.11 eV lower).", "The highest power factor is sought among the dopings of 10¹⁷ to 10²¹ per cm³ that give the coefficient the carriers' own sign, and leave the Fermi level within 0.5 eV of the gap. At 600 and 900 K it is still rising at one of those limits."]}, "run_times": {"this_property": ["r²SCAN+SOC single point with band energies, 2 runs (5 atoms, 108 k-points): 11 s (bands at 93 k-points) and 15 s (bands at 54 k-points) on 16 vCPUs (Intel Xeon).", "r²SCAN+SOC single point with band energies, 3 runs (5 atoms, 108 k-points): from 9 s (bands at 10 k-points) to 18 s (bands at 41 k-points) on 4 vCPUs (Intel Xeon), summing to 44 s.", "Gaussian-process model of a hybrid's correction to the bands, 3 runs: 1 to 2 s each on 4 vCPUs (AMD EPYC), summing to 4 s.", "HSE06+SOC single point with band energies, 2 runs (5 atoms, 75 k-points, light settings): 28 s (bands at 20 k-points) and 60 s (bands at 16 k-points) on 16 vCPUs.", "BoltzTraP2, band interpolation and Boltzmann transport (5 atoms, 6 bands, 171 irreducible k-points): 5 s on 4 vCPUs (AMD EPYC).", "BoltzTraP2, band interpolation and search for valleys (5 atoms, 6 bands, 171 irreducible k-points): 4 s on 4 vCPUs (AMD EPYC).", "Together these used 34 vCPU-minutes."]}}